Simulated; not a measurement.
{"formula": "Pd8CuAl2", "space_group": "C2/m", "property": "orbital make-up of the electronic states", "method": {"name": "r²SCAN, with Löwdin's projections of the states", "program": "our DFT code", "known_error": "In our tests on 61 crystals, our DFT code and VASP agreed within 0.05 eV on a centre and 1 point on a share nine times in ten, but another choice of orbitals often changes a share by 10 to 60% of itself, and typically moves a centre by 0.1 eV, or by 0.3 for an early metal's d and 0.7 for a metal's p."}, "notes": ["Our DFT code projects the states on free atoms' orbitals, made orthogonal by Löwdin's method, and our own script averages over energy, so counts and shares are approximate.", "A shell's centre is the mean energy of the middle 80% of its filled states, over all its element's atoms, and its marks are the means around their 10% and 90% points. Its count includes its share of the bonds, so a formally empty shell has one too.", "Energies are from the Fermi level, and states are counted down to −12 eV, or −17 for Al 3p. A shell may have gaps between its marks, so its centre is a mean and needn't be a level. Weight in a distant band can pull a mark far out, and the centre too.", "Densities of states are of both spins, and are converged to about 5%, except beside narrow peaks and in dips. Those at the Fermi level are averaged over about 0.1 eV, so beside a steep edge they take in its tail.", "The rest of the states lies in shells that aren't named, such as most elements' outer s, or in no orbital, as between the atoms. Most metals' empty p shells aren't projected on, so their neighbours' counts and shares take in part of that weight."], "values": {"filled_shells": {"Pd 4d": {"electrons_per_atom": 9.4, "centre_eV": -2.83, "lower_mark_eV": -4.8, "upper_mark_eV": -0.9}, "Cu 3d": {"electrons_per_atom": 9.8, "centre_eV": -2.11, "lower_mark_eV": -3.7, "upper_mark_eV": -1.0}, "Al 3p": {"electrons_per_atom": 2.0, "centre_eV": -4.09, "lower_mark_eV": -6.4, "upper_mark_eV": -1.2}}, "states_at_the_fermi_level_per_eV_per_atom": 0.39, "mean_states_per_eV_per_atom_in_ranges_from_the_fermi_level": {"−1.5 to 0 eV": 1.29, "−0.3 to 0 eV": 0.47, "0 to 0.3 eV": 0.34, "0 to 1.5 eV": 0.32}, "shares_at_the_fermi_level_percent": {"Pd 4d": 61, "Al 3p": 14, "Cu 3d": 3, "the rest": 22}, "states_at_the_fermi_level_per_eV_per_atom_of_its_element": {"Pd 4d": 0.33, "Cu 3d": 0.15, "Al 3p": 0.29}}, "structure": {"cell": {"a": 13.437, "b": 4.046, "c": 6.149, "beta": 108.81}, "sites": [["Pd", "4i", 0.1038, 0, 0.4632], ["Pd", "4i", 0.1759, 0, 0.9285], ["Pd", "4i", 0.3476, 0, 0.7862], ["Pd", "4i", 0.4583, 0, 0.2666], ["Cu", "2a", 0, 0, 0], ["Al", "4i", 0.2815, 0, 0.3437]], "relaxed_in": "r²SCAN", "starting_structure": "a calculated one from the Alexandria database"}, "ground_state": {"method": "r²SCAN", "program": "our DFT code", "energy_above_hull_meV_per_atom": 33, "magnetic_order": "none"}, "notes_on_the_results": {"notes": ["Within 1.5 eV of the Fermi level the density of states, per eV and atom and averaged over about 0.1 eV, is highest (2.11) at −1.45 eV. Within 1.5 eV of the Fermi level it is lowest (0.29) at +1.25 eV."]}, "run_times": {"this_property": ["Our DFT code, r²SCAN single point with density of states (11 atoms, 486 k-points, 3,179-point k-mesh for the density of states): 66 s on 16 vCPUs (Intel Xeon)."]}}